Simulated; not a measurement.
{"formula": "Y2O2S", "space_group": "P-3m1", "property": "point defect", "of": {"defect": "Cl on O's site"}, "method": {"name": "HSE06 supercell at one k-point, with the atoms held where r²SCAN left them after a search in PBEsol, and corrected for its size", "program": "VASP 6.6.1, with our DFT code for the band gap and the permittivities, and pydefect 0.10.1 for the correction"}, "notes": ["Charges from +1 to −1 were calculated, in a supercell of 60 atoms whose images lie 10.1 Å apart. There, at one mean-value k-point, away from Γ, VASP relaxed ten defect structures with PBEsol, and then, with r²SCAN, the best at each charge that the defect held. A relaxation stops, often at its first step in the second functional, once it is predicted to gain under 4 meV more in the first or 8 meV in the second, and that gain is counted. One that runs out of steps may have up to 50 meV left. The size correction (after Kumagai and Oba) uses a static permittivity of 13.1 to 13.6 by axis.", "Only the nearest neighbours are listed, so longer bonds may be left out.", "The remaining notes are on the crystal's structure and ground state.", "The gap in r²SCAN is typically 20 to 30% too narrow, by our tests."], "caution": "Some of these results are doubtful; see the notes after them.", "structure": {"cell": {"a": 3.792, "c": 6.6}, "sites": [["Y", "2d", "1/3", "2/3", 0.2831], ["O", "2d", "1/3", "2/3", 0.6292], ["S", "1a", 0, 0, 0]], "relaxed_in": "r²SCAN", "starting_structure": "a calculated one from the Materials Project"}, "values": {"host_band_gap_eV": 4.14, "stable_charges": [1, 0, -1], "transition_levels": [{"charges": "+1/0", "above_valence_band_eV": 3.7, "below_conduction_band_eV": 0.44}, {"charges": "0/-1", "above_valence_band_eV": 4.0, "below_conduction_band_eV": 0.15}]}, "ground_state": {"method": "r²SCAN", "program": "our DFT code", "energy_above_hull_meV_per_atom": 0, "magnetic_order": "none"}, "notes_on_the_results": {"notes": ["VASP then ran HSE06 on four of the defect's structures and on the perfect cell, with the atoms held. Those are the states that were stable in r²SCAN or might become so, and the hybrid hasn't tested any other charge. The valence-band top is the perfect cell's highest level, moved by r²SCAN's step from its k-point to the true top, and the gap of 4.1 eV is HSE06's by our DFT code.", "As the Fermi level rises through the gap, the defect's charge goes from +1 to 0, then −1. (+1/0) lies 3.70 eV above the valence-band top and 0.44 eV below the conduction-band bottom. (0/−1) lies 4.00 eV above the valence-band top and 0.15 eV below the conduction-band bottom.", "Counting from the valence-band top, the study from r²SCAN's energies, in the same gap, has (+1/0) at 3.57 eV; (0/−1) unsettled at 4.10 eV. That study's energy at a charge of 0 isn't plain r²SCAN's, whose self-interaction tends to spread a carrier. The trapped electron's energy is taken from its orbital, as calculated in the same structure without that carrier. Not all of that study's levels are settled.", "At a charge of +1, it has 4 Y at 2.56 to 2.61 Å and 3 O at 2.82 Å, where O had 4 Y at 2.27 Å and 3 O at 2.78 Å. At a charge of 0, with one unpaired electron and 60% of the atoms' spin on three Y, it has 4 Y at 2.56 to 2.61 Å and 3 O at 2.79 to 2.84 Å, where O had 4 Y at 2.27 Å and 3 O at 2.78 Å. At a charge of −1, it has 4 Y at 2.55 to 2.63 Å and 3 O at 2.75 to 2.86 Å, where O had 4 Y at 2.27 Å and 3 O at 2.78 Å.", "With self-interaction taken out, the study in r²SCAN traps an electron 0.57 eV from the conduction-band bottom, at a charge of 0. Methods can differ by half an eV or more on such a carrier, even on one structure.", "HSE06 often makes so wide a gap too narrow, by a few tenths of an eV or, in the widest, by over 2 eV, so levels may lie further from one edge or both than is given, and one just inside the true gap may be missed."], "on_the_method": {"known_error": "Twenty donors' levels were 0.13 eV from measured ones on average, but the eight deeper than 0.1 eV were 0.3 off and the worst 1.2."}}, "run_times": {"this_property": ["Our DFT code, r²SCAN single point (5 atoms, 144 k-points): 5 s on 4 vCPUs (Intel Xeon).", "Our DFT code, HSE06 single point with band energies (5 atoms, 75 k-points, bands at 3 k-points): 10 s on 16 vCPUs (AMD EPYC).", "Our DFT code, r²SCAN single point with band energies (5 atoms, 288 k-points, bands at 4 k-points): 6 s on 4 vCPUs (AMD EPYC).", "Our DFT code, r²SCAN DFPT Γ-point phonons, permittivity and Born charges with their ground state (5 atoms, 144 k-points, further k-points of its own for the field's response): 19 s on 4 vCPUs (AMD EPYC).", "pydefect, finite-size charge corrections, 16 runs: 2 to 3 s each on 4 vCPUs (Intel Xeon), summing to 35 s.", "Its runs, timed or not, include those on the perfect crystal, and the semilocal search for the defect's structures."]}}